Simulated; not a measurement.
{"formula": "Rb6CaO4", "space_group": "P6_3mc", "property": "spin–orbit splittings at the band edges", "method": {"name": "r²SCAN with spin–orbit coupling", "program": "dft", "known_error": "In our tests on 11 semiconductors with no atom heavier than tellurium, r²SCAN's split-off energies were typically 5% under the measured ones (in Carrier and Wei, arXiv:cond-mat/0403409), while its gaps are usually too narrow, and its spin splittings have had only one test against measurement (Sakano et al., arXiv:1205.3005)."}, "notes": ["The bands, and so the gap, were made self-consistent with spin–orbit coupling, with no atom moved.", "The remaining notes are on the crystal's structure and ground state.", "The gap in r²SCAN is typically 20 to 30% too narrow, by our tests."], "values": {"r²SCAN_gap_without_the_coupling_eV": 2.03, "r²SCAN_gap_with_the_coupling_eV": 2.03, "valence_top_at": "Γ", "conduction_bottom_at": "Γ", "valence_spin_splitting_meV": 0, "valence_spin_splitting_coefficient_α_eV_Å": "under 0.05", "conduction_spin_splitting_meV": 0, "conduction_spin_splitting_coefficient_α_eV_Å": "under 0.05"}, "structure": {"cell": {"a": 9.153, "c": 6.943}, "sites": [["Rb", "6c", 0.1402, 0.8598, 0], ["Rb", "6c", 0.4631, 0.5369, 0.321], ["Ca", "2b", "1/3", "2/3", 0.7217], ["O", "2b", "1/3", "2/3", 0.0431], ["O", "6c", 0.197, 0.803, 0.6154]], "relaxed_in": "r²SCAN", "starting_structure": "a guess, made by putting other elements into another crystal's structure, and relaxing or resizing it with learned potentials"}, "ground_state": {"method": "r²SCAN", "program": "dft", "energy_above_hull_meV_per_atom": 0, "magnetic_order": "none"}, "notes_on_the_results": {"notes": ["Without the coupling, neither edge is a threefold level that lies clear of the other bands, so no split-off energy is given.", "Spins at the valence edge: the band's two branches lie within 1 meV of each other. Near Γ they have no splitting that is linear in k, or one with a coefficient under 0.05 eV Å. The fit gives about 0.006, which is too small to be resolved here.", "Spins at the conduction edge: the band's two branches lie within 1 meV of each other. Near Γ they have no splitting that is linear in k, or one with a coefficient under 0.05 eV Å."]}, "run_times": {"this_property": ["r²SCAN+SOC single point with band energies (22 atoms, 36 k-points, with a search for the band edges over many further k-points): 2.0 min on 16 vCPUs (Intel Xeon)."]}}